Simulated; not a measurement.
{"formula": "TiGe2O6", "space_group": "C2/c", "property": "point defect", "of": {"defect": "V on Ti's site"}, "method": {"name": "HSE06 supercell at one k-point, with the atoms held where r²SCAN left them after a search in PBEsol, and corrected for its size", "program": "VASP 6.6.1, with our DFT code for the band gap and the permittivities, and pydefect 0.10.1 for the correction", "known_error": "Twelve levels of V to Ni in five semiconductors, none an oxide or halide, lay 0.2 eV too near the valence band on average and up to 0.75."}, "notes": ["Charges from +1 to −3 were calculated, in a supercell of 72 atoms whose images lie 10.0 Å apart. There, at one mean-value k-point, away from Γ, VASP relaxed 27 defect structures with PBEsol, and then, with r²SCAN, the best at each charge that the defect held. A relaxation stops, often at its first step in the second functional, once it is predicted to gain under 4 meV more in the first or 8 meV in the second, and that gain is counted. One that runs out of steps may have up to 50 meV left. The size correction (after Kumagai and Oba) uses a static permittivity of 9.3 to 13.0 by axis.", "VASP then ran HSE06 on five of the defect's structures and on the perfect cell, with the atoms held. Those are the states that were stable in r²SCAN or might become so, with any other spin that lay lowest in PBEsol but that neither of the two could hold, and the hybrid hasn't tested any other charge. The valence-band top is the perfect cell's highest level, moved by r²SCAN's step from its k-point to the true top, and the gap of 5.1 eV is HSE06's by our DFT code.", "Only the nearest neighbours are listed, so longer bonds may be left out.", "In such a compound of Ti, HSE06's gap may be too wide as well as too narrow, and the levels' depths err with it.", "The remaining notes are on the crystal's structure and ground state.", "In a wide-gap oxide of Ti, V, Nb, Ta, Mo or W, the gap in r²SCAN is typically 0 to 15% below the measured edge of absorption, by our tests."], "caution": "Some of these results are doubtful; see the notes after them.", "structure": {"cell": {"a": 9.968, "b": 8.89, "c": 5.554, "beta": 109.84}, "sites": [["Ti", "4e", 0, 0.1019, 0.25], ["Ge", "8f", 0.2049, 0.4139, 0.2571], ["O", "8f", 0.1075, 0.0681, 0.6252], ["O", "8f", 0.1346, 0.4768, 0.9442], ["O", "8f", 0.1418, 0.23, 0.2448]], "relaxed_in": "r²SCAN", "starting_structure": "a calculated one from the Alexandria database"}, "values": {"host_band_gap_eV": 5.13, "stable_charges": [1, 0, -1], "further_charges_may_be_stable": true, "transition_levels": [{"charges": "+1/0", "above_valence_band_eV": 2.16, "below_conduction_band_eV": 2.96}, {"charges": "0/-1", "above_valence_band_eV": 3.28, "below_conduction_band_eV": 1.84}]}, "ground_state": {"method": "r²SCAN", "program": "our DFT code", "energy_above_hull_meV_per_atom": 51, "magnetic_order": "none"}, "notes_on_the_results": {"notes": ["As the Fermi level rises through the gap, the defect's charge goes from +1 to 0, then −1. (+1/0) lies 2.16 eV above the valence-band top and 2.96 eV below the conduction-band bottom. (0/−1) lies 3.28 eV above the valence-band top and 1.84 eV below the conduction-band bottom.", "Counting from the valence-band top, the study from r²SCAN's energies, in the same gap, has (+1/0) at 2.71 eV; (0/−1) at 3.64 eV.", "At a charge of +1, it has 6 O at 1.75 to 2.04 Å, where Ti had 6 O at 1.82 to 2.10 Å. At a charge of 0, with one unpaired electron and 88% of the atoms' spin on one V, it has 6 O at 1.75 to 2.07 Å, where Ti had 6 O at 1.82 to 2.10 Å. At a charge of −1, with two unpaired electrons and 95% of the atoms' spin on one V, it has 6 O at 1.89 to 2.12 Å, where Ti had 6 O at 1.82 to 2.10 Å.", "At a charge of −2 the run of a structure that isn't among the stable ones in r²SCAN didn't finish soundly, and is left out.", "At a charge of −2, HSE06 leaves a force of 1.5 eV/Å, net of any in the perfect cell, on an atom of a localised state that misses being stable by 0.20 eV, so that state might gain up to some tenths of an eV by relaxing.", "At a charge of −2 at least one starting structure didn't settle, or rearranged the whole cell, and is left out. Where V has a partly filled d or f shell, its levels are less sure, since its structures and spins come from semilocal functionals, and a hybrid too can misplace such a shell. At a charge of −2 a state with one unpaired electron lay lowest in PBEsol, but had some of its charge in a band. So the one that was kept, with three unpaired electrons, may be an excited state, and that charge more stable than it seems."]}, "run_times": {"this_property": ["Our DFT code, r²SCAN single point (18 atoms, 36 k-points): 8 s on 4 vCPUs (AMD EPYC).", "Our DFT code, HSE06 single point with band energies (18 atoms, 30 k-points, bands at 3 k-points): 69 s on 16 vCPUs (AMD EPYC).", "Our DFT code, r²SCAN single point with band energies (18 atoms, 90 k-points, bands at 4 k-points): 14 s on 4 vCPUs (AMD EPYC).", "Our DFT code, r²SCAN DFPT Γ-point phonons, permittivity and Born charges with their ground state (18 atoms, 36 k-points, further k-points of its own for the field's response): 34 s on 16 vCPUs (AMD EPYC).", "pydefect, finite-size charge corrections, 31 runs: 1 to 3 s each on 4 vCPUs, summing to 65 s.", "Its runs, timed or not, include those on the perfect crystal, and the semilocal search for the defect's structures."]}}